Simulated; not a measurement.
{"formula": "Zr", "space_group": "P6_3/mmc", "property": "plasma frequency and Fermi velocity", "method": {"name": "r²SCAN", "program": "The DFT code and BoltzTraP2 26.3.1", "known_error": "In our tests on 28 metals, its plasma frequencies missed the measured ones by 13% in the median and were mostly too high, most of all in the magnets Fe and FeSn, at 1.7 and 2.6 times the measured."}, "notes": ["BoltzTraP2 interpolated the bands from 400 irreducible k-points. The sums over the Fermi surface are at 300 K, without spin–orbit coupling. The plasma frequency is Drude's, unscreened. All electrons are taken to have one mean free path λ, which isn't calculated. Correlations that make electrons heavier are left out.", "The remaining notes are on the crystal's structure and ground state.", "A crystal with this formula and space group has been made, but this one began from another, predicted structure, and needn't have the same arrangement of atoms."], "values": {"plasma_frequency_eV": 4.37, "rms_fermi_velocity_1e5_m_per_s": 3.4, "resistivity_times_mean_free_path_1e-16_ohm_m2": 9.49, "lowest_plasma_frequency_eV": 4.29, "highest_plasma_frequency_eV": 4.41, "resistivity_times_mean_free_path_along_best_axis_1e-16_ohm_m2": 8.72, "resistivity_times_mean_free_path_along_worst_axis_1e-16_ohm_m2": 9.92}, "structure": {"cell": {"a": 3.243, "c": 10.363}, "sites": [["Zr", "2a", 0, 0, 0], ["Zr", "2c", "1/3", "2/3", 0.25]], "relaxed_in": "r²SCAN", "starting_structure": "a calculated one from the Alexandria database"}, "ground_state": {"method": "r²SCAN", "program": "dft", "energy_above_hull_meV_per_atom": 68, "magnetic_order": "none"}, "notes_on_the_results": {"notes": ["The plasma frequency is 4.41 eV in the ab plane and 4.29 along c, with a root mean square of 4.37. On their own k-mesh, these sums have 1.49 states per eV and atom at the Fermi level.", "The resistivity times λ is 9.92 × 10⁻¹⁶ Ω m² in the ab plane and 8.72 along c, with a harmonic mean of 9.49.", "The remaining notes are on the crystal's structure and ground state.", "Another structure of this formula, a measured one (COD 9008523) in space group P6_3/mmc too but with its atoms arranged differently, lies 56 meV per atom below the crystal."]}, "run_times": {"this_property": ["r²SCAN single point with band energies, 5 runs (4 atoms, 576 k-points): from 7 s (bands at 72 k-points) to 15 s (bands at 320 k-points) on 4 vCPUs (AMD EPYC), summing to 59 s.", "BoltzTraP2, band interpolation and Boltzmann transport, 3 runs (4 atoms, 8 bands): from 7 s (72 irreducible k-points) to 11 s (400 irreducible k-points) on 4 vCPUs (AMD EPYC), summing to 27 s.", "Together these used 5.7 vCPU-minutes."]}}